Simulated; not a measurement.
{"formula": "SrO2", "space_group": "C2/c", "property": "orbital make-up of the electronic states", "method": {"name": "r²SCAN, with Löwdin's projections of the states", "program": "our DFT code", "known_error": "In our tests on 61 crystals, our DFT code and VASP agreed within 0.05 eV on a centre and 1 point on a share nine times in ten, but another choice of orbitals often changes a share by 10 to 60% of itself, and typically moves a centre by 0.1 eV, or by 0.3 for an early metal's d and 0.7 for a metal's p."}, "notes": ["Our DFT code projects the states on free atoms' orbitals, made orthogonal by Löwdin's method, and our own script averages over energy, so counts and shares are approximate.", "A shell's centre is the mean energy of the middle 80% of its filled states, over all its element's atoms, and its marks are the means around their 10% and 90% points. Its count includes its share of the bonds, so a formally empty shell has one too.", "What a shell has below the lowest energy that is counted, as in the 2s bands of N, O and F, is left out, so its count can be short.", "Energies are from the valence-band top, and states are counted down to −12 eV. A shell may have gaps between its marks, so its centre is a mean and needn't be a level. Weight in a distant band can pull a mark far out, and the centre too.", "The shares of the highest filled and the lowest empty state are means over any states that are degenerate with them. Those within 0.3 eV can differ, since a flatter band nearby can outweigh that state.", "The rest of the states lies in shells that aren't named, such as most elements' outer s, or in no orbital, as between the atoms. Most metals' empty p shells aren't projected on, so their neighbours' counts and shares take in part of that weight.", "The empty d shell of Sr is projected on for the shares, and not for the counts.", "The d shell of Sr is wide enough to take in part of the neighbours' states, so its weight in the filled states can be too high.", "The remaining notes are on the crystal's structure and ground state.", "The gap in r²SCAN is typically 20 to 30% too narrow, by our tests."], "structure": {"cell": {"a": 7.241, "b": 3.811, "c": 7.443, "beta": 118.89}, "sites": [["Sr", "4e", 0, 0.1621, 0.25], ["O", "8f", 0.2347, 0.1639, 0.082]], "relaxed_in": "r²SCAN", "starting_structure": "a calculated one from the Open Quantum Materials Database"}, "values": {"filled_shells": {"O 2p": {"electrons_per_atom": 4.7, "centre_eV": -2.83, "lower_mark_eV": -5.3, "upper_mark_eV": -0.2}}, "shares_within_0.3_eV_of_the_valence_band_top_percent": {"O 2p": 94, "Sr 4d": 4, "the rest": 2}, "shares_within_0.3_eV_of_the_conduction_band_bottom_percent": {"O 2p": 49, "Sr 4d": 25, "the rest": 26}, "shares_of_the_highest_filled_state_percent": {"O 2p": 96, "Sr 4d": 3, "the rest": 1}, "shares_of_the_lowest_empty_state_percent": {"O 2p": 46, "Sr 4d": 30, "the rest": 24}}, "ground_state": {"method": "r²SCAN", "program": "our DFT code", "energy_above_hull_meV_per_atom": 6, "magnetic_order": "none"}, "notes_on_the_results": {"notes": ["The remaining notes are on the crystal's structure and ground state.", "The crystal lies 6 meV per atom above another structure of this formula, one from OQMD in space group C2/c too but with its atoms arranged differently."]}, "run_times": {"this_property": ["Our DFT code, r²SCAN single point with density of states, 2 runs (6 atoms, 8×8×8 k-mesh, 17×17×17 k-mesh for the density of states): 14 to 15 s each on 16 vCPUs (AMD EPYC).", "Of these, the runs added for the analysis of the shells (methods run: r²SCAN) used 4.0 vCPU-minutes.", "Of these, the runs added for the analysis of the band edges (methods run: r²SCAN) used 3.7 vCPU-minutes.", "A calculation may also rest on runs that weren't added for it."]}}